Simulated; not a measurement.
{"material": "amorphous Hf₉₁Sc₉ oxynitride with 29% N", "nominal_atomic_percent": {"Hf": 33.61, "N": 18.29, "O": 44.78, "Sc": 3.32}, "how_its_cells_were_made": "The learned potential PET-MAD-S 1.6 cooled 6 melts of about 102 atoms (starting temperature 4400 to 4500 K) at 96 to 300 K/ps, with its pressure corrected to DFT's, to 45% of their starting temperature, and then to 300 K in a few ps. VASP, in r²SCAN+rVV10 without spin, then relaxed each glass's atoms and volume at 0 K. Springs kept the hot anions from pairing. So fast a quench leaves more disorder than a real glass has, and the composition may really crystallise or unmix.", "cell": "Number 6 of 6. One cell's values scatter about the glass's.", "atoms_in_the_cell": {"Hf": 35, "N": 19, "O": 46, "Sc": 3}, "structure": {"method": "A learned potential's quench, last relaxed in r²SCAN+rVV10 by our DFT code.", "cubic_cell_side_angstrom": 10.944, "positions_angstrom": {"Hf": [[6.68, 8.33, 7.68], [0.04, 9.68, 2.31], [9.37, 6.27, 2.11], [1.03, 7.27, 0.61], [4.35, 9.98, 9.55], [3.53, 4.09, 3.74], [5.75, 3.8, 9.11], [8.75, 6.48, 5.28], [9.06, 8.61, 10.39], [3.54, 4.14, 0.47], [8.75, 5.78, 8.78], [6.6, 4.66, 2.93], [2.85, 1.39, 1.98], [2.86, 4.32, 7.49], [5.8, 4.75, 6.22], [0.43, 4.01, 3.08], [0.47, 4.82, 10.05], [0.53, 7.24, 7.79], [2.02, 7.61, 3.87], [6.18, 0.86, 7.29], [10.88, 1.54, 0.21], [6.34, 6.94, 0.17], [8.49, 10.11, 5.08], [0.67, 9.82, 5.85], [8.58, 2.75, 5.76], [3.77, 6.76, 9.31], [6.99, 0.38, 10.85], [8.89, 1.56, 2.78], [1.02, 9.84, 9.52], [0.53, 2.1, 5.81], [2.69, 1.79, 9.18], [9.39, 0.12, 7.9], [5.63, 1.08, 3.7], [5.84, 7.58, 4.26], [4.29, 9.06, 1.63]], "N": [[2.59, 10.87, 10.16], [3.67, 3.59, 9.28], [1.51, 5.53, 8.31], [9.28, 10.44, 3.0], [5.67, 2.86, 7.17], [5.17, 5.49, 10.34], [10.11, 0.29, 5.9], [6.81, 7.07, 6.09], [2.01, 2.47, 7.38], [10.88, 9.32, 7.81], [0.06, 9.23, 0.23], [10.41, 6.83, 9.72], [7.65, 10.0, 6.96], [0.02, 5.47, 1.11], [10.03, 2.58, 4.2], [7.57, 7.4, 9.36], [4.53, 8.12, 10.69], [7.66, 5.43, 1.07], [2.25, 3.42, 2.07]], "O": [[6.76, 9.43, 4.12], [10.16, 3.13, 6.86], [5.2, 5.61, 4.33], [9.5, 8.35, 5.06], [4.78, 4.59, 2.02], [5.2, 0.47, 5.55], [1.59, 3.37, 4.66], [6.75, 2.54, 10.33], [9.49, 4.13, 9.78], [6.18, 10.79, 9.06], [2.02, 8.07, 9.25], [4.17, 10.83, 2.66], [10.0, 5.49, 3.88], [7.6, 6.55, 3.52], [1.2, 2.91, 10.39], [1.91, 0.4, 5.84], [4.09, 0.72, 8.01], [4.73, 8.45, 8.08], [8.67, 10.41, 9.66], [3.63, 1.93, 3.83], [2.14, 5.66, 3.62], [8.09, 1.64, 7.5], [5.89, 7.88, 2.1], [9.71, 6.3, 7.09], [2.38, 5.82, 10.82], [10.94, 0.78, 9.25], [0.24, 7.63, 2.56], [7.67, 1.2, 4.58], [1.23, 9.59, 3.9], [3.95, 8.17, 3.92], [3.83, 3.96, 5.74], [0.93, 0.6, 1.71], [8.95, 8.07, 1.42], [7.26, 9.31, 0.3], [4.53, 5.66, 7.64], [7.63, 3.07, 2.32], [7.14, 4.85, 8.03], [7.72, 4.52, 5.28], [5.73, 3.11, 4.02], [1.37, 7.76, 5.88], [10.24, 2.93, 1.6], [2.46, 8.26, 1.75], [3.86, 2.11, 0.46], [5.09, 10.58, 0.36], [8.87, 1.3, 0.53], [6.9, 0.48, 2.08]], "Sc": [[8.3, 3.5, 0.44], [3.55, 1.65, 6.07], [7.58, 9.4, 2.26]]}}, "density": {"method": "The volume that VASP's r²SCAN+rVV10 gave after the learned potential's quench.", "known_error": "It was 4% from the measured density (root mean square) in 45 oxide glasses and dense films.", "g_per_cm3": 9.36}, "thermal_conductivity": {"method": "Calculated by the harmonic theory of Allen and Feldman, in r²SCAN+rVV10 without spin, by our plane-wave PAW DFT code. That relaxed the cell's atoms again at its volume, to 0.003 eV/Å, and found its force constants by perturbation theory, at 500 eV and Γ. They were interpolated to 4×4×4 wavevectors, with the long-ranged forces of the Born charges. A mode's diffusivity sums its couplings to the others by the heat flux, and we gave that sum's delta function a Gaussian's standard deviation of 1.1 meV, which is four spacings of the lower half of the modes. The modes have Bose–Einstein statistics, and the structure is frozen at every temperature. Anharmonicity, the long free paths of sound waves, any electrons' heat and a film's interfaces are left out.", "known_error": "It usually reads low, and it failed its check on films. For about 55 bulk oxide glasses at room temperature, it gave a median 0.8 of the measured value, and 0.65 to 1.1 for eight in ten. About a quarter of those were measured as diffusivities, which we multiplied by our own heat capacities. For 19 oxide and nitride films the median was 0.8 too, but that range was 0.5 to 1.6, and it predicted the changes between one laboratory's films no better than assuming none. In–Zn and In–Ga–Zn oxides read 0.45 to 0.75, and no oxide of Hf or Zr could be checked. Other temperatures are nearly unchecked, and the cold values can be much lower still, as Si₃N₄'s was at 100 K.", "cautions": ["Some of these results are doubtful; see the notes after them."], "at_300_k_w_per_m_k": 0.822, "along_x_y_and_z_at_300_k_w_per_m_k": [0.865, 0.82, 0.781], "by_temperature_w_per_m_k": {"100 K": 0.41, "150 K": 0.555, "200 K": 0.671, "250 K": 0.758, "300 K": 0.822, "400 K": 0.904, "500 K": 0.95, "600 K": 0.977}, "notes_on_the_results": {"cautions": ["In this cell, the Bragg reflections are near or over our limit for a glass, so there may be some crystalline order."]}}, "dielectric_response": {"method": "Perturbation theory in r²SCAN+rVV10 by our DFT code, on a shifted 2×2×2 mesh, with the ions' part from the harmonic modes at Γ. One soft mode can dominate that part in a cell.", "known_error": "These weren't themselves checked against measurements. In 356 oxide cells both constants were a median 2% above those of a method in VASP, whose static constant erred by about 25% against measured oxides. That one was 1.6 to 1.8 times too high for five of nine films with much La or Zr, and only 0.4 to 0.6 of the four highest measured constants, those of Nb₂O₅, SrTa₂O₆, LaLuO₃ and a bismuth borate.", "electronic_dielectric_constant": 5.3, "static_dielectric_constant": 22.1, "mean_born_charges_e": {"Hf": 4.88, "N": -3.25, "O": -2.62, "Sc": 3.78}}, "notes_on_the_results": {"remarks": ["1 of the 6 melts showed Bragg peaks at first, and ended amorphous only when cooled again, faster."]}, "run_times": ["r²SCAN+rVV10 relaxation, perturbation theory with a field and Allen–Feldman sums in our DFT code (103 atoms): 837 s on 16 vCPUs (AMD EPYC)."]}